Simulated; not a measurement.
{"formula": "KNaTiO3", "space_group": "C2/c", "property": "elastic stiffness", "method": {"name": "r²SCAN, from the stresses under strains of about 1% with the atoms relaxed, at 0 K", "program": "dft", "known_error": "In our tests of r²SCAN on semiconductors and insulators without moments, the bulk modulus was typically 6% from the measured one (167 crystals), and the shear modulus 4%, mostly too high (57)."}, "notes": ["The constants are the independent ones, in Voigt's notation, with x along a and y in the plane of a and b.", "The first three moduli are a polycrystal's, as Hill's means of Reuss's and Voigt's bounds, and they give the sound speeds and the Debye temperature. The hydrostatic bulk modulus is a single crystal's, in the limit of zero pressure. The minimum conductivity is Cahill's estimate of what vibrations alone would carry in the same solid fully disordered, at high temperature, and isn't the crystal's.", "An elastically stable crystal can still have unstable vibrations.", "The remaining notes are on the crystal's structure and ground state.", "In a wide-gap oxide of Ti, V, Nb, Ta, Mo or W, the gap in r²SCAN is typically 0 to 15% below the measured edge of absorption, by our tests."], "caution": "Some of these results are doubtful; see the notes after them.", "values": {"bulk_modulus_GPa": 67.1, "shear_modulus_GPa": 30.5, "young_modulus_GPa": 79.5, "poisson_ratio": 0.3, "elastically_stable": true, "elastic_constants_GPa": {"C11": 131, "C12": 36.5, "C13": 22.4, "C22": 109, "C23": 41.3, "C33": 199, "C44": 29.3, "C55": 19.8, "C66": 19.6, "C15": -8.6, "C25": -1.1, "C35": -25.4, "C46": -8.7}, "density_g_per_cm3": 3.07, "hydrostatic_bulk_modulus_GPa": 63.3, "bulk_modulus_bounds_GPa": [63.3, 71.0], "shear_modulus_bounds_GPa": [24.7, 36.3], "universal_anisotropy_index": 2.5, "bulk_over_shear_modulus": 2.2, "young_moduli_along_x_y_z_GPa": [115, 90.7, 152], "linear_compressibilities_along_x_y_z_per_TPa": [5.88, 5.68, 4.25], "longitudinal_sound_speed_km_per_s": 5.92, "transverse_sound_speed_km_per_s": 3.15, "mean_sound_speed_km_per_s": 3.52, "debye_temperature_K": 433, "minimum_lattice_thermal_conductivity_W_per_m_K": 1.2}, "structure": {"cell": {"a": 5.763, "b": 10.953, "c": 5.457, "beta": 97.42}, "sites": [["K", "4e", 0, 0.237, 0.25], ["Na", "4e", 0, 0.9227, 0.25], ["Ti", "4e", 0, 0.5532, 0.25], ["O", "4e", 0, 0.7142, 0.25], ["O", "8f", 0.215, 0.4755, 0.4959]], "relaxed_in": "r²SCAN", "starting_structure": "a calculated one from the Materials Project"}, "ground_state": {"method": "r²SCAN", "program": "dft", "energy_above_hull_meV_per_atom": 0, "magnetic_order": "none"}, "notes_on_the_results": {"notes": ["The crystal is so anisotropic that its polycrystal's shear modulus, and what follows from that, is only a rough guide."]}, "run_times": {"this_property": ["r²SCAN relaxation in a fixed cell for the elastic constants, 9 runs (12 atoms, 120 k-points): from 10 s (5 steps) to 19 s (6 steps) on 16 vCPUs (AMD EPYC), summing to 2.1 min."]}}